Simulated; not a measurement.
{"formula": "ZrCuZn5", "space_group": "P4/mmm", "property": "Bader charges", "method": {"name": "r²SCAN, with Bader's analysis of the density", "program": "our DFT code", "known_error": "In our tests on over 100 crystals, our DFT code's and VASP's mean charges of an element differed by 0.01 e in the median, and by about 0.3 e at most, in perchlorates, where our DFT code's match a calculation with all the electrons."}, "notes": ["Sites are numbered by element in the order of the structure's list, and are given only where an element's atoms differ by 0.05 e or more.", "A Bader charge is not an oxidation state: in a salt it's usually smaller, and in an alloy it also counts how the atoms share the space.", "Our own script averages the atoms' charges, and gives any maximum of the density on a bond between two like atoms of a non-metal or metalloid to those atoms.", "Electrons between the atoms, as in an electride, count as an atom's unless the density has a maximum there."], "values": {"mean_charges_e": {"Zr": 1.37, "Cu": -0.47, "Zn": -0.18}, "charges_of_unlike_sites_e": {"Zn1": -0.42, "Zn2": -0.12}, "mean_basin_volumes_Å3": {"Zr": 14.8, "Cu": 14.4, "Zn": 16.2}}, "structure": {"cell": {"a": 4.132, "c": 6.466}, "sites": [["Zr", "1a", 0, 0, 0], ["Cu", "1b", 0, 0, 0.5], ["Zn", "1c", 0.5, 0.5, 0], ["Zn", "4i", 0, 0.5, 0.2956]], "relaxed_in": "r²SCAN", "starting_structure": "a calculated one from the Alexandria database"}, "ground_state": {"method": "r²SCAN", "program": "our DFT code", "energy_above_hull_meV_per_atom": 40, "magnetic_order": "none"}, "run_times": {"this_property": ["Our DFT code, r²SCAN single point with Bader charges (7 atoms, 810 k-points): 23 s on 4 vCPUs (AMD EPYC)."]}}